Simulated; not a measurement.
{"formula": "Sr3Mg3Zn8", "space_group": "Immm", "property": "Bader charges", "method": {"name": "r²SCAN, with Bader's analysis of the density", "program": "our DFT code", "known_error": "In our tests on over 100 crystals, our DFT code's and VASP's mean charges of an element differed by 0.01 e in the median, and by about 0.3 e at most, in perchlorates, where our DFT code's match a calculation with all the electrons."}, "notes": ["Sites are numbered by element in the order of the structure's list, and are given only where an element's atoms differ by 0.05 e or more.", "A Bader charge is not an oxidation state: in a salt it's usually smaller, and in an alloy it also counts how the atoms share the space.", "Our own script averages the atoms' charges, and gives any maximum of the density on a bond between two like atoms of a non-metal or metalloid to those atoms.", "Electrons between the atoms, as in an electride, count as an atom's unless the density has a maximum there."], "values": {"mean_charges_e": {"Sr": 1.31, "Mg": 0.95, "Zn": -0.85}, "charges_of_unlike_sites_e": {"Sr1": 1.35, "Sr2": 1.29, "Mg1": 0.56, "Mg2": 1.14, "Zn1": -0.96, "Zn2": -0.74}, "mean_basin_volumes_Å3": {"Sr": 19.7, "Mg": 13.0, "Zn": 26.0}}, "structure": {"cell": {"a": 4.632, "b": 9.346, "c": 14.131}, "sites": [["Sr", "2a", 0, 0, 0], ["Sr", "4i", 0, 0, 0.2964], ["Mg", "2d", 0.5, 0, 0.5], ["Mg", "4h", 0, 0.2042, 0.5], ["Zn", "8l", 0, 0.2739, 0.1439], ["Zn", "8l", 0, 0.3574, 0.3314]], "relaxed_in": "r²SCAN", "starting_structure": "a calculated one from the Alexandria database"}, "ground_state": {"method": "r²SCAN", "program": "our DFT code", "energy_above_hull_meV_per_atom": 11, "magnetic_order": "none"}, "run_times": {"this_property": ["Our DFT code, r²SCAN single point with Bader charges (14 atoms, 288 k-points): 17 s on 16 vCPUs (AMD EPYC)."]}}